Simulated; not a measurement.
{"formula": "Co5Ni2Ga", "space_group": "Amm2", "property": "magnetocrystalline anisotropy and orbital moments", "method": {"name": "r²SCAN with spin–orbit coupling, in the projected form, by second variation, summed by tetrahedra, without the spins' canting", "program": "dft", "known_error": "On 20 ferromagnetic metals in our tests, given their measured structures and orders, it had the measured easy direction for 16 and the anisotropy constant within a factor of two for 10, but another order can reverse its sign. r²SCAN has no unique form for spins that can tilt. On 60 random magnets with small cells, in the DFT code but with smearing, older PAW data and coarser k-meshes, the spin–orbit part in its multicollinear form, which we trust less, differed from the projected form's by a median of 21%, and had the other sign for 6."}, "notes": ["The anisotropy field is 2K/M, the magnetic hardness is √(K/μ₀M²), and the bound on the energy product is for a coercivity as large as that field.", "The anisotropy is for 0 K, and includes the dipolar energy. We haven't tested the orbital moments against measurements.", "An element's sites are numbered as they come in the structure.", "The remaining notes are on the crystal's structure and ground state.", "r²SCAN puts the magnetic metals Cr, Fe and Co too low in energy beside many of their compounds, so one that has been made can seem unstable, most of all where that element is among its competing phases.", "r²SCAN can give a metal moments that are too large, or that the real one lacks, and can choose the wrong order."], "values": {"anisotropy_constant_MJ_per_m3": 0.26, "anisotropy_energy_meV_per_magnetic_atom": 0.023, "easy_axis": "a", "hard_axis": "b", "direction_is_clear_of_the_k_point_error": true, "anisotropy_field_T": 0.5, "magnetic_hardness_parameter": 0.44, "bound_on_the_energy_product_kJ_per_m3": 315, "spin_magnetisation_T": 1.29, "orbital_moments_μB": {"spins along a": {"Co1": 0.085, "Co2": 0.076, "Co3": 0.078, "Ni1": 0.024, "Ni2": 0.021}, "spins along c": {"Co1": 0.077, "Co2": 0.077, "Co3": 0.08, "Ni1": 0.024, "Ni2": 0.029}}}, "structure": {"cell": {"a": 4.059, "b": 4.92, "c": 8.793}, "sites": [["Co", "2a", 0, 0, 0], ["Co", "4d", 0, 0.2499, 0.2535], ["Co", "4e", 0.5, 0.2454, 0.9059], ["Ni", "2a", 0, 0, 0.4978], ["Ni", "2b", 0.5, 0, 0.1592], ["Ga", "2b", 0.5, 0, 0.652]], "relaxed_in": "r²SCAN", "starting_structure": "a calculated one from the Open Quantum Materials Database"}, "ground_state": {"method": "r²SCAN", "program": "dft", "energy_above_hull_meV_per_atom": 84, "magnetic_order": "ferromagnetic"}, "notes_on_the_results": {"notes": ["Spin–orbit coupling is added to the collinear state by second variation. In r²SCAN the spin moments within atomic spheres are Co1 2.01, Co2 1.89, Co3 1.86, Ni1 0.52, Ni2 0.48, Ga −0.05 μB. The magnetic atoms are taken to be those of Co1, Co2, Co3 and Ni1.", "The easiest direction is a. Spins along c cost 0.0234 meV per magnetic atom more, and along b, the hardest, 0.0387. The barrier between the first two is K = 0.256 MJ/m³, to within about 0.052 from the k-points and how they are summed.", "In meV per magnetic atom, the energy along c less that along a is made of +0.0094 from spin–orbit coupling in second variation with smearing, +0.0095 from removing the smearing and +0.0045 from the dipolar fields between the atoms (without a sample's shape). Half the change in each element's spin–orbit energy is Co +0.0195, Ni −0.0085, Ga −0.0014. That splits what two elements cause together equally between them, and would add up to the first part if second order were exact. The shares leave out what removing the smearing adds, so they are at best a rough guide to which element causes the anisotropy.", "Orbital moments are means over a site's atoms, projected on orthogonalised (Löwdin) atomic orbitals, in second variation, and positive where parallel to the atom's spin.", "The dipolar part is summed over the spin density of the run without spin–orbit coupling. It leaves out each atom's field on itself, taking an atom to be all the points that lie nearest to it. With touching spheres as the atoms, it would be +0.0046 meV per magnetic atom, in place of +0.0045.", "In its projected form, r²SCAN sees the spin density only along the direction that is being tested, so a tilt of the spins away from that direction has no exchange field. Symmetry lets the spins cant when they lie along some of these directions. The projected form leaves out the energy of that canting, which can exceed the whole anisotropy, and reverse its sign.", "The finest k-mesh has 13,824 points. The directions' energies are summed on it by tetrahedra, which have no smearing but converge more slowly with the k-mesh. The density, the spin and orbital moments and the elements' shares have a Gaussian smearing of 0.1 eV. The PAW data and the cutoff, of 561 eV, are the defaults of the DFT code."]}, "run_times": {"this_property": ["r²SCAN single point (8 atoms, 512 k-points, spin-polarised): 86 s on 4 vCPUs (Intel Xeon).", "NumPy and SciPy, dipolar sum over the spin density: 8 s on 4 vCPUs (Intel Xeon).", "r²SCAN single point with force-theorem magnetic anisotropy, continued from the converged state, 2 runs (8 atoms, 512 k-points, spin-polarised): 14 min (4,096-point k-mesh for the non-self-consistent bands) and 27 min (13,824-point k-mesh for the non-self-consistent bands) on 4 vCPUs (Intel Xeon).", "Together these used 2.8 vCPU-hours."]}}